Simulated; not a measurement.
{"formula": "C16H17NO2S", "space_group": "P2_1", "property": "refractive index and optical absorption", "method": {"name": "r²SCAN+rVV10 by independent particles, moved to HSE06's gap, without excitons, local fields, phonons or spin–orbit coupling", "program": "dft", "known_error": "In our tests on three crystals of molecules or rare-gas atoms the refractive index was 6 to 9% too high, partly because their relaxed cells are denser than the measured ones."}, "notes": ["Local fields, which are strong in a molecule or a molecular ion, would lower the index most along its bonds, and can halve the birefringence, though they hardly changed a carbonate's.", "The onsets rest on HSE06's gap, which is too narrow in such crystals, and leave out excitons, which lower a real edge and so take back much of that error, or reverse it. In our two tests, that gap lay 0.3 and 0.4 eV above the measured edge of absorption.", "The remaining notes are on the crystal's structure and ground state.", "In a crystal of molecules, the gap in r²SCAN+rVV10 was typically 35 to 45% narrower than by G₀W₀ in our tests."], "values": {"refractive_index_at_long_wavelengths": 1.74, "electronic_permittivity": 3.02, "refractive_index_at_589_nm": 1.78, "refractive_index_at_589_nm_by_polarisation": {"at 3° from a": 1.65, "along b": 1.78, "nearly perpendicular to the ab plane": 1.89}, "birefringence_at_long_wavelengths": 0.217, "birefringence_at_589_nm": 0.245, "abbe_number": 27, "onset_of_direct_absorption_at_1_per_μm_eV": 4.86, "onset_above_band_gap_eV": 0.05, "onset_of_direct_absorption_at_10_per_μm_eV": 5.33, "direct_absorption_at_589_nm_per_μm": 0, "efficiency_of_an_ideal_solar_cell_0.5_μm_thick_by_direct_absorption_percent": 0.0}, "structure": {"cell": {"a": 7.115, "b": 12.45, "c": 7.988, "beta": 102.8}, "sites": [["C", "2a", 0.0004, 0, 0.363], ["C", "2a", 0.0204, 0.2083, 0.9916], ["C", "2a", 0.0356, 0.5552, 0.4957], ["C", "2a", 0.0519, 0.0204, 0.6677], ["C", "2a", 0.1012, 0.2259, 0.1755], ["C", "2a", 0.1204, 0.9105, 0.3839], ["C", "2a", 0.1779, 0.9329, 0.6927], ["C", "2a", 0.2076, 0.8774, 0.5487], ["C", "2a", 0.2829, 0.9026, 0.8702], ["C", "2a", 0.3071, 0.2593, 0.2436], ["C", "2a", 0.3379, 0.3033, 0.555], ["C", "2a", 0.3726, 0.2318, 0.4308], ["C", "2a", 0.3946, 0.2789, 0.7287], ["C", "2a", 0.4652, 0.1348, 0.4831], ["C", "2a", 0.4769, 0.6104, 0.3431], ["C", "2a", 0.4872, 0.1819, 0.78], ["H", "2a", -0.0006, 0.2513, 0.2508], ["H", "2a", 0.0227, 0.0612, 0.7788], ["H", "2a", 0.1121, 0.2179, 0.9009], ["H", "2a", 0.1324, 0.7228, 0.0567], ["H", "2a", 0.1328, 0.6232, 0.5142], ["H", "2a", 0.1459, 0.8678, 0.2728], ["H", "2a", 0.1961, 0.9202, 0.9636], ["H", "2a", 0.267, 0.3792, 0.5146], ["H", "2a", 0.3018, 0.808, 0.5655], ["H", "2a", 0.3156, 0.346, 0.2242], ["H", "2a", 0.3231, 0.8179, 0.8779], ["H", "2a", 0.3668, 0.3355, 0.8237], ["H", "2a", 0.3977, 0.2197, 0.1681], ["H", "2a", 0.4156, 0.9498, 0.9073], ["H", "2a", 0.4035, 0.5351, 0.3032], ["H", "2a", 0.4683, 0.6618, 0.085], ["H", "2a", 0.4933, 0.0791, 0.3869], ["O", "2a", 0.1446, 0.4574, 0.9628], ["O", "2a", 0.267, 0.6151, 0.8302], ["N", "2a", 0.0744, 0.1148, 0.1081], ["S", "2a", 0.1075, 0.5458, 0.8434]], "relaxed_in": "r²SCAN+rVV10", "starting_structure": "a measured one from the Crystallography Open Database"}, "ground_state": {"method": "r²SCAN+rVV10", "program": "dft", "energy_above_hull_meV_per_atom": 207, "magnetic_order": "none"}, "notes_on_the_results": {"notes": ["Every transition is moved up by 0.76 eV, which makes the least direct gap 4.86 eV, as in HSE06. The band gap in HSE06 is 4.81 eV, and without phonons nothing is absorbed between the two.", "The transition across r²SCAN+rVV10's least direct gap, at Γ, is weak: its Kane energy 2|p|²/m is 0.07 eV, as a mean over polarisations. The first transition at that point whose mean Kane energy is 1 eV or more lies 0.73 eV higher.", "Some polarisation reaches 1 per μm at 4.86 eV, and at 4.98 eV all of them do, a spread of 0.12 eV. The first polarisation lies at 25° from c and the last at 15° from a, 87° apart.", "Up to 12 eV, the mean ε₂, smoothed by 0.1 eV, has a peak of 7.0 at 6.1 eV."]}, "run_times": {"this_property": ["HSE06 single point with band energies (74 atoms, 8 k-points, bands at 5 k-points): 80 s on 32 vCPUs (Intel Xeon).", "r²SCAN+rVV10 single point with independent-particle optics (74 atoms, 36 k-points, 18-point k-mesh for the optics, 276 bands, k·p interpolation between the k-points): 67 s on 16 vCPUs (AMD EPYC).", "r²SCAN+rVV10 single point with independent-particle optics (74 atoms, 36 k-points, 1 k-point for the optics, 109 empty bands): 33 s on 16 vCPUs (AMD EPYC).", "Together these used 69 vCPU-minutes."]}}